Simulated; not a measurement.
{"formula": "Ga2GeSe6", "space_group": "C2/c", "property": "point defect", "of": {"defect": "Ge vacancy"}, "method": {"name": "r²SCAN+rVV10 supercell at one k-point, searched from several starting structures in PBEsol, corrected for its size, and set against HSE06's band edges", "program": "VASP 6.6.1, with our DFT code for the band edges and the permittivity, and pydefect 0.10.1 for the correction"}, "notes": ["Charges from +2 to −2 were calculated, in a supercell of 54 atoms whose images lie 11.0 Å apart. There, at one mean-value k-point, away from Γ, VASP relaxed 15 defect structures with PBEsol, and then, with r²SCAN+rVV10, the best at each charge that the defect held. A relaxation stops, often at its first step in the second functional, once it is predicted to gain under 4 meV more in the first or 8 meV in the second, and that gain is counted. One that runs out of steps may have up to 50 meV left. The size correction (after Kumagai and Oba) uses a static permittivity of 5.4 to 11.2 by axis.", "The remaining notes are on the crystal's structure and ground state.", "The gap in r²SCAN+rVV10 is typically 20 to 30% too narrow, by our tests."], "caution": "Some of these results are doubtful; see the notes after them.", "structure": {"cell": {"a": 11.463, "b": 16.368, "c": 5.704, "beta": 108.71}, "sites": [["Ga", "8f", 0.2159, 0.1537, 0.4686], ["Ge", "4e", 0, 0.3415, 0.25], ["Se", "8f", 0.0753, 0.0806, 0.1472], ["Se", "8f", 0.117, 0.2673, 0.6209], ["Se", "8f", 0.1577, 0.4162, 0.1695]], "relaxed_in": "r²SCAN+rVV10", "starting_structure": "a calculated one from the Alexandria database"}, "values": {"stable_charges": null, "transition_levels": null, "formation_energy_with_fermi_level_at_valence_band_top_eV": null, "formation_energy_with_fermi_level_in_mid_gap_eV": null}, "ground_state": {"method": "r²SCAN+rVV10", "program": "our DFT code", "energy_above_hull_meV_per_atom": 84, "magnetic_order": "none"}, "notes_on_the_results": {"notes": ["The band edges are HSE06's, by our DFT code, 2.3 eV apart. Aligned by the mean electrostatic potential, HSE06's valence-band top lies 0.30 eV below r²SCAN+rVV10's, and its conduction-band bottom 0.33 eV above r²SCAN+rVV10's, whose gap is 1.71 eV with the supercell's settings. Unless it is said below, a deep level stays put while those edges move, so its depth changes by that edge's shift.", "The defect's levels aren't settled, since at a charge of 0 the whole cell rearranged. Started from the same rearrangement, the perfect supercell gains nothing that matters in PBEsol, so the rearrangement is the defect's own, and reaches too far for this cell.", "The study goes on without counting those runs of the defect, so none of the numbers below is settled. As the Fermi level rises through the gap, the defect's charge goes from +2 to +1, then 0, then −1, then −2. (+2/+1) lies 0.12 eV above the valence-band top and 2.23 eV below the conduction-band bottom. (+1/0) lies 0.68 eV above the valence-band top and 1.66 eV below the conduction-band bottom. (0/−1) lies 0.95 eV above the valence-band top and 1.40 eV below the conduction-band bottom. (−1/−2) lies 1.27 eV above the valence-band top and 1.07 eV below the conduction-band bottom.", "At a charge of 0, one Se atom nearby moves 1.2 Å away from the site, and then has 1 Se at 2.36 Å and 1 Ga at 2.55 Å, while 2 other Se atoms move 0.7 to 0.9 Å towards the site, and 4 atoms have between them formed 2 Se–Se bonds of 2.36 to 2.43 Å. At a charge of −1, with one unpaired electron and 66% of the atoms' spin on two Se, one Se atom nearby moves 1.3 Å towards the site, and then has 1 Se at 2.33 Å and 1 Ga at 2.60 Å, while 3 other Se atoms move 0.7 to 1.0 Å. At a charge of +1, with one unpaired electron and 84% of the atoms' spin on three Se, one Se atom nearby moves 2.6 Å, into the empty site, and then has 1 Ga at 2.46 Å and 2 Se at 2.48 to 2.76 Å, while one other Se atom moves 1.4 Å away from the site, and 5 atoms have between them formed 3 Se–Se bonds of 2.37 to 2.76 Å. At a charge of +2, one Se atom nearby moves 2.6 Å, into the empty site, and then has 2 Se at 2.40 to 2.44 Å, and 5 atoms have between them formed 3 Se–Se bonds of 2.40 to 2.44 Å. At a charge of −2, its 4 nearest Se (at first 2.35 to 2.43 Å away) move by up to 0.9 Å outwards and 0.9 Å inwards, and two Se have formed a bond of 2.39 Å.", "Formation energy, not settled: 1.62 eV with the Fermi level in mid-gap (1.04 eV at the valence-band top and −0.62 eV at the conduction-band bottom), under the conditions of growth that favour the defect most, with a chemical potential, counted from the element at 0 K, of −0.90 eV for Ge, in equilibrium with elemental Se and solid GeSe₂ from the Materials Project. Where the energy is below zero, the defect would form until it had moved the Fermi level. These energies put the crystal 84 meV per atom above its competing phases of other formulas, so it is taken as level with them, which narrows the chemical potentials' range or fixes them.", "At a charge of −2 the defect can capture a hole from the valence-band top, which frees 1.27 eV. Its luminescence isn't settled, since its levels aren't, so these numbers are only for information. The atoms then move, by 6.9 amu^½ Å in mass-weighted distance, and give 0.23 eV to phonons, so the emission peaks at 1.04 eV. Of that relaxation, 0.08 eV is the correction for the cell's size, mostly for the ions' polarisation beyond it. The motion and its forces are only those within the cell. By the forces that set off that motion, the phonons' mean energy is 11 meV, and so the Huang–Rhys factor is 21. That makes the band 0.12 eV wide at half its height in the cold, and 0.26 eV at 300 K. The two states' parabolas cross 1.2 eV up, which is the classical barrier to capture without light. Any error in HSE06's gap passes into these energies.", "At a charge of +2, 0 and −2 at least one starting structure didn't settle, or rearranged the whole cell, and is left out. That near the valence-band top, and at so high a charge, (+2/+1) may not lie in the gap at all, given the error of the correction for the cell's size.", "These further numbers aren't settled. Another state at a charge of 0 isn't counted, since the whole cell rearranged. If it is counted, then by r²SCAN+rVV10's own states, at +2, +1, 0, −1 and −2, (+1/0) lies 0.30 eV above the valence-band top, and (0/−2) lies 1.04 eV below the conduction-band bottom. The formation energy in mid-gap is then 1.46 eV, under the conditions of growth that favour the defect most.", "At a charge of +1 it has in effect become Se on Ge's site beside a vacancy of Se. No barrier to that change was calculated, so a plain vacancy may persist, with other levels. Only the nearest neighbours are listed, so longer bonds may be left out.", "The remaining notes are on the crystal's structure and ground state.", "The crystal's relaxation moved far from the starting structure."], "on_the_method": {"known_error": "This sort of defect wasn't checked systematically, but donors' levels deeper than 0.1 eV were 0.4 eV from measured ones on average, and anion vacancies' 0.6 eV; formation energies were 0.5 eV off for Schottky and Frenkel pairs, nearly all in halides, and a like calculation of neutral oxygen vacancies was 0.8 eV off."}}, "run_times": {"this_property": ["Our DFT code, r²SCAN single point (18 atoms, 24 k-points): 17 s on 4 vCPUs (AMD EPYC).", "Our DFT code, r²SCAN single point (18 atoms, 72 k-points): 12 s on 16 vCPUs (AMD EPYC).", "Our DFT code, r²SCAN single point with band energies, 3 runs (18 atoms, 24 k-points): from 14 s (bands at 47 k-points) to 20 s (bands at 71 k-points) on 16 vCPUs (AMD EPYC), summing to 48 s.", "Our DFT code, r²SCAN single point with band energies (18 atoms, 45 k-points, bands at 4 k-points): 65 s on 4 vCPUs (Intel Xeon).", "Our DFT code, HSE06 single point with band energies (18 atoms, 24 k-points, bands at 5 k-points): 4.3 min on 32 vCPUs (Intel Xeon).", "Our DFT code, r²SCAN DFPT Γ-point phonons, permittivity and Born charges with their ground state (18 atoms, 36 k-points, further k-points of its own for the field's response): 2.0 min on 16 vCPUs (AMD EPYC).", "pydefect, finite-size charge corrections, 18 runs: 2 to 3 s each on 4 vCPUs, summing to 37 s.", "Its runs, timed or not, include those on the perfect crystal, and any on an element, but not those behind its hull of competing phases."]}}